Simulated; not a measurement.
{"formula": "Ca2GeO4", "space_group": "I4/mmm", "property": "elastic stiffness", "method": {"name": "r²SCAN, from the stresses under strains of about 1% with the atoms relaxed, at 0 K", "program": "dft", "known_error": "In our tests of r²SCAN on semiconductors and insulators without moments, the bulk modulus was typically 6% from the measured one (167 crystals), and the shear modulus 4%, mostly too high (57)."}, "notes": ["The constants are the independent ones, in Voigt's notation, with x along a and y in the plane of a and b.", "The first three moduli are a polycrystal's, as Hill's means of Reuss's and Voigt's bounds, and they give the sound speeds and the Debye temperature. The hydrostatic bulk modulus is a single crystal's, in the limit of zero pressure. The minimum conductivity is Cahill's estimate of what vibrations alone would carry in the same solid fully disordered, at high temperature, and isn't the crystal's.", "An elastically stable crystal can still have unstable vibrations.", "The remaining notes are on the crystal's structure and ground state.", "A real form can lie above another if it is made at high pressure or temperature. DFT can also misrank two forms, as r²SCAN puts rutile above anatase, and hcp Co above bcc.", "The gap in r²SCAN is typically 20 to 30% too narrow, by our tests."], "values": {"bulk_modulus_GPa": 156, "shear_modulus_GPa": 96.2, "young_modulus_GPa": 239, "poisson_ratio": 0.24, "elastically_stable": true, "elastic_constants_GPa": {"C11": 273, "C12": 68.8, "C13": 105, "C33": 307, "C44": 95.2, "C66": 100}, "density_g_per_cm3": 4.42, "hydrostatic_bulk_modulus_GPa": 155, "bulk_modulus_bounds_GPa": [155, 157], "shear_modulus_bounds_GPa": [96.0, 96.5], "universal_anisotropy_index": 0.04, "bulk_over_shear_modulus": 1.62, "young_moduli_along_x_y_z_GPa": [233, 233, 243], "linear_compressibilities_along_x_y_z_per_TPa": [2.44, 2.44, 1.6], "longitudinal_sound_speed_km_per_s": 8.01, "transverse_sound_speed_km_per_s": 4.67, "mean_sound_speed_km_per_s": 5.18, "debye_temperature_K": 680, "minimum_lattice_thermal_conductivity_W_per_m_K": 1.9}, "measured": ["Measured: density 4.42 g/cm³ (K2NiF4 type, 298 K, X-ray density, X-ray powder diffraction)."], "structure": {"cell": {"a": 3.73, "c": 11.706}, "sites": [["Ca", "4e", 0, 0, 0.3543], ["Ge", "2a", 0, 0, 0], ["O", "4c", 0, 0.5, 0], ["O", "4e", 0, 0, 0.1614]], "relaxed_in": "r²SCAN", "starting_structure": "a calculated one from the Materials Project"}, "ground_state": {"method": "r²SCAN", "program": "dft", "energy_above_hull_meV_per_atom": 99, "magnetic_order": "none"}, "notes_on_the_results": {"notes": ["The remaining notes are on the crystal's structure and ground state.", "The crystal lies 99 meV per atom above another structure of this formula, a measured one (COD 2104154) in space group Pnma."]}, "run_times": {"this_property": ["r²SCAN relaxation in a fixed cell for the elastic constants, 5 runs (7 atoms, 243 k-points): from 8 s (2 steps) to 38 s (5 steps) on 4 vCPUs (Intel Xeon), summing to 2.2 min."]}}